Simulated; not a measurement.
{"formula": "Li4PaSe4", "space_group": "C2/m", "property": "effective masses", "method": {"name": "r²SCAN without spin–orbit coupling or phonons, as the bare bands' conductivity masses, averaged over each edge's carriers at 300 K", "program": "The DFT code and BoltzTraP2 26.3.1"}, "notes": ["A carrier's mass is the harmonic mean over directions.", "The distance to the next band is the least at one k-point, among the states within 0.1 eV of the edge.", "The masses are averaged over magnetic domains.", "The moments are held in their order, which a real crystal may have lost at 300 K. Another order, even of nearly the same energy, can halve or double a heavy mass.", "Values are capped at 50 mₑ. A heavier mass is only rough, and the interpolation's noise can make it far too light.", "In reality an actinide's 5f bands are much changed by spin–orbit coupling and by correlation, which are left out, so the figures for any edge that is made of them are only a rough guide.", "The remaining notes are on the crystal's structure and ground state.", "Few compounds of Pa have been made, so a missing competing phase is likelier than usual.", "A partly filled 5f shell has several states in r²SCAN, and a calculation can end in one that is up to 0.1 eV per atom above the lowest, with another gap and another ranking of the magnetic orders. An order of the 5f electrons can distort a crystal far more here than it really does: in our tests it strained a cubic one by 3.5%.", "r²SCAN puts the filled 5f levels of protactinium too high and the empty ones too low, so the real gap may be much wider than r²SCAN's.", "With spin–orbit coupling a gap in r²SCAN is usually too narrow, so it needn't be nearer the real one than the gap without.", "r²SCAN can choose the wrong magnetic order, or give one to a crystal that really has none."], "caution": "Some of these results are doubtful; see the notes after them.", "values": {"electron_mass_mₑ": 8.6, "electron_masses_by_direction_mₑ": {"along b": 2.9, "at 13° from the normal to the bc plane": "over 50", "at 13° from c": "over 50"}, "electron_density_of_states_mass_mₑ": 12, "effective_density_of_conduction_states_at_300_K_per_cm3": 1.1e+21, "distance_to_the_next_conduction_band_of_its_spin_eV": 0.15, "hole_mass_mₑ": "over 50", "hole_masses_by_direction_mₑ": {"along b": "over 50", "at 5° from c": "over 50", "at 5° from the normal to the bc plane": "over 50"}, "hole_density_of_states_mass_mₑ": 24, "effective_density_of_valence_states_at_300_K_per_cm3": 3e+21, "distance_to_the_next_valence_band_of_its_spin_eV": 1.67}, "structure": {"cell": {"a": 19.572, "b": 4.225, "c": 6.893, "beta": 125.46}, "sites": [["Li", "4i", 0.0925, -0.5, 0.5427], ["Li", "4i", 0.3112, 0, 0.6908], ["Pa", "2a", 0, 0, 0], ["Se", "4i", 0.1523, 0, 0.4665], ["Se", "4i", 0.4364, 0, 0.1382]], "relaxed_in": "r²SCAN", "starting_structure": "a calculated one from the Alexandria database"}, "ground_state": {"method": "r²SCAN", "program": "dft", "energy_above_hull_meV_per_atom": 8, "magnetic_order": "antiferromagnetic"}, "notes_on_the_results": {"notes": ["Electrons: 2.92 mₑ along b, 300 at 13° from the normal to the bc plane and 500 at 13° from c, with a harmonic mean of 8.63. Their density-of-states mass, with all bands and valleys, is 12.5 mₑ. At the edge's own wavevector, the next band of its spin lies 0.37 eV higher. Among the states within 0.1 eV of the edge, that vertical distance falls to about 0.15 eV.", "Holes: 88 mₑ along b, 410 at 5° from c and 1200 at 5° from the normal to the bc plane, with a harmonic mean of 210. Their density-of-states mass, with all bands and valleys, is 24.2 mₑ. At the edge's own wavevector, the next band of its spin lies 2.04 eV lower. Among the states within 0.1 eV of the edge, that vertical distance falls to about 1.67 eV.", "The gap of these bands, 0.89 eV, is well under HSE06's, 2.57, so their edges may be other states than the real ones, or have other shapes.", "The magnetic cell is twice as large as the crystal's primitive cell. That folds the bands, so the next band can be the same one, brought from another wavevector.", "The remaining notes are on the crystal's structure and ground state.", "The crystal's relaxation moved far from the starting structure.", "The ground state's moments on protactinium are the spins alone, without the orbital moments that spin–orbit coupling brings. The real moments on protactinium, and their order, may be quite different, or they may vanish."], "on_the_method": {"known_error": "We have no test on magnets or on bands as narrow as its electrons' and holes', whose masses depend strongly on the functional, and whose real carriers often hop as small polarons."}}, "run_times": {"this_property": ["r²SCAN single point with band energies, 5 runs (18 atoms, 100 k-points, spin-polarised): from 41 s (bands at 1 k-point) to 95 s (bands at 299 k-points) on 16 vCPUs, summing to 4.9 min.", "BoltzTraP2, band interpolation and Boltzmann transport (18 atoms, 10 bands, 328 irreducible k-points): 3 s on 4 vCPUs (AMD EPYC).", "Together these used 79 vCPU-minutes."]}}